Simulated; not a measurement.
{"formula": "LuOsB4", "space_group": "Pbam", "property": "optical response and colour of a metal", "method": {"name": "r²SCAN", "program": "dft", "known_error": "In our tests on 21 metals, its reflectance near 633 nm missed the measured one by 4 percentage points in the median, but by 19 to 28 in copper, TiN and AuAl₂, and in an earlier test by 38 in VN."}, "notes": ["The spectrum is that of independent particles, without local fields or spin–orbit coupling. The free electrons' damping isn't calculated, but taken as 0.1 eV. The transitions between bands are smeared by 0.1 eV, and their lifetimes, which would smooth peaks and dips, are left out.", "A reflectance is a flat surface's at normal incidence, and the colour is that of its mirror reflection in daylight. They and ε are means over polarisations. The film is free-standing and has that mean ε, and the sunlight is AM1.5G. The sphere is far smaller than the wavelength, and a value for a range is a mean over photon energy.", "The lowest plasmon is taken as the first energy at which ε₁ rises through zero with an ε₂ under 2, or under 5 if that zero is sharp. The strongest peak of energy loss can lie far higher. Over 8 eV ε₁ often grazes zero, so the plasmon can be many eV wide, and another zero could have counted. Its energy hasn't been tested against measurement."], "structure": {"cell": {"a": 5.901, "b": 11.411, "c": 3.523}, "sites": [["Lu", "4g", 0.129, 0.15, 0], ["Os", "4g", 0.1423, 0.406, 0], ["B", "4h", 0.0238, 0.6925, 0.5], ["B", "4h", 0.1133, 0.5476, 0.5], ["B", "4h", 0.135, 0.9705, 0.5], ["B", "4h", 0.2079, 0.8138, 0.5]], "relaxed_in": "r²SCAN", "starting_structure": "a calculated one from the Materials Project"}, "values": {"unscreened_plasma_energy_of_free_electrons_eV": 3.05, "least_unscreened_plasma_energy_over_polarisations_eV": 2.76, "polarisation_of_plasmon_and_onset": "along b", "lowest_plasmon_eV": 22.48, "interband_onset_eV": null, "reflectance_percent": {"450 nm": 41, "550 nm": 39, "633 nm": 39, "650 nm": 39}, "permittivity_at_633_nm": {"ε1": 9.0, "ε2": 12}, "interband_ε2": {"0.5 eV": 36, "0.75 eV": 25, "1 eV": 19, "1.25 eV": 17, "1.5 eV": 14, "2 eV": 12, "3 eV": 13, "5 eV": 12}, "colour_CIELAB": {"L*": 69, "a*": 1, "b*": -2, "C*": 2}, "sunlight_absorbed_by_an_opaque_piece_percent": 55, "daylight_through_a_10_nm_film_percent": 34, "width_of_hyperbolic_range_eV": 0.0, "absorption_of_a_small_sphere_in_water_um2_per_um3": {"400 to 700 nm": 11, "700 to 1350 nm": 6.8}, "mean_interband_ε2_from_800_to_2500_nm": 21}, "ground_state": {"method": "r²SCAN", "program": "dft", "energy_above_hull_meV_per_atom": 4, "magnetic_order": "none"}, "notes_on_the_results": {"notes": ["The free electrons' plasma energy is 3.05 eV (3.2 along a, 3.2 along b and 2.8 along c). The plasmon is given for light polarised along b, where the crystal conducts best. That polarisation's ε₁ first rises through zero at 1.48 eV, but with an ε₂ of 12 that is too damped to count as a plasmon. The lowest zero that is sharp, or has little loss, is the plasmon at 22.48 eV.", "For light polarised along b, the ε₂ of the transitions between bands is already over 1 at 0.3 eV, the lowest energy that is looked at, so no onset is given. A clear window, in which it stays under 1 just above the plasmon, is looked for only where the plasmon lies under 5 eV.", "At 633 nm, depending on the polarisation, it reflects 36% along a, 37% along b and 44% along c, a contrast of 8 points.", "The absorption of a small sphere of it in water has no strong, clear peak between 0.5 and 5 eV, but rises to 34 μm² per μm³ by 5 eV. The sphere's plasmon needs ε₁ near −3.5 and a small ε₂.", "From 5.43 eV to 8 eV, the highest that is looked at, ε₁ is negative for one polarisation and positive for another, and that is the widest of several such stretches. But to count as hyperbolic it has to be larger in size than ε₂ in both, and no such range is 0.05 eV wide. Within that stretch it comes nearest at 7.99 eV, where ε is 1.8 + 7.7i along a, 1.9 + 7.6i along b and −1.5 + 8.1i along c."]}, "run_times": {"this_property": ["r²SCAN single point with independent-particle optics (24 atoms, 252 k-points, 121 empty bands): 18 min on 16 vCPUs (AMD EPYC)."]}}